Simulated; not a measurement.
{"film": "amorphous Na₂Si₂O₅", "guest": "Li", "charge": "+1", "method": "Plane-wave PAW DFT in our DFT code, at Γ, in fixed periodic cells with one added atom of the guest. Many starts were proposed by a learned potential, and r²SCAN found every structure here, with a cutoff of 330 eV, coarse grids and a held total spin. Energies are single points at those structures, with a free spin and the program's search for lower electronic states, in r²SCAN, r²SCAN+rVV10 and PBEsol at 570 eV, and in HSE06 and DD-PBE0 at 510 eV. (The cutoffs are smooth, and the program's warnings quote their upper ends, 10% higher.) Another method may prefer another site, spin or path than r²SCAN's. DD-PBE0 is PBE0 with 1/ε∞ of exact exchange, here 0.44. A full shell with a wide gap was tested for a magnetic state only in r²SCAN. There is no spin–orbit coupling, and no thermal or zero-point term. A cell's highest filled and lowest empty Kohn–Sham levels are given where they lie at the guest, shifted for its images, which can put them outside the gap.", "cells": "The film is modelled by 6 periodic cells, with no surface, which were chosen from 8 for a low energy, a wide gap and few dangling bonds. First the learned potential PET-MAD-S 1.6 quenched them from the melt at a median rate of about 70 K/ps, with springs to keep hot anions from pairing. r²SCAN, in an earlier build of our DFT code, then aged each by keeping whichever of over 100 local disturbances lowered it, and r²SCAN+rVV10 relaxed it to zero stress. This record uses 2 of them.", "check_against_measurements": "This film and charge haven't been checked. In the method's main check, which it missed, singly charged ions' barriers in SiO₂ and As₂Se₃ were about a quarter too low. Six looser comparisons were from 56% too low to 31% too high, and four disputed or doubtful measurements were missed by factors of 2 to 9.", "known_errors": "Cells' barriers scatter by a median 21% of their mean. A missed chain leaves a barrier too high, and a missed site too low. Searched twice as hard from another seed, 11 barriers under 2.8 eV moved by a mean of 7% (37% at worst). Higher ones are usually too high: 11 moved by a mean of 12% (39% at worst), mostly downwards. The RPA, at r²SCAN's structures, differed from 113 full shells' barriers by a mean of 4%, and VASP's r²SCAN from 14 barriers by 1%. In cells four times as large, 9 barriers at charge +1 moved by a mean of 1.4%, and 3 other saddles weren't found again. Real films have rarer and deeper traps, and other defects, than a few small cells do.", "film_alone": {"atoms_in_a_cell": {"Na": 24, "O": 60, "Si": 24}, "density_g_per_cm3": 2.49, "r²SCAN_permittivity_at_Γ_as_a_median_of_three_cells": {"static": 5.92, "optical": 2.27}, "gap_at_Γ_eV": {"r²SCAN": 4.28, "r²SCAN+rVV10": 4.16, "PBEsol": 3.69, "HSE06": 5.36, "DD-PBE0": 8.0}}, "definitions": "A cell's barrier is the highest top on the lowest chain of hops found that takes the guest from its lowest site to a site at least 10 Å away, and counts from the lowest site. The search, in r²SCAN, pulled the guest from the low sites in many directions, ran elastic bands between some of them, converged the saddles that mattered, and relaxed to both sides of each. The other methods were run only at the first site and r²SCAN's one or two highest tops, so they can miss their own highest. It's that atom's own barrier, with no field and no other defect. The charge is the whole cell's, and the barrier has no correction for its images. The film's strain energy is that of its atoms as they stand, with the guest taken away, over the untouched film. Its lasting change compares the last site with the first, each emptied and relaxed. Two of the film's atoms count as bonded up to 0.33 Å over their covalent radii's sum, unless both are Si, Ge, B or P and they share two or more N, O or C neighbours. A bond is listed as broken or made only if their distance also changes by over 0.5 Å, and a metal's contacts with metals, Si or Ge aren't listed.", "this_charge's_mean_energy_over_the_stablest_at_mid-gap_eV": {"r²SCAN": 0.0, "HSE06": 0.0}, "mean_barrier_eV": {"r²SCAN": 1.27, "r²SCAN+rVV10": 1.25, "PBEsol": 1.22, "HSE06": 1.32, "DD-PBE0": 1.27}, "methods_spread_percent_of_r²SCAN's": 8, "methods_agree_on_the_cells'_order": true, "rates": {"about": "log₁₀ of the rate a second of such a move, from each method's mean barrier, with an assumed prefactor of 10¹³ a second, no field, and the film and the charge unchanged. An error of 0.2 eV is 1.5 powers of ten at 400 °C.", "100 °C": {"r²SCAN": -4.2, "r²SCAN+rVV10": -3.9, "PBEsol": -3.5, "HSE06": -4.8, "DD-PBE0": -4.2, "r²SCAN's_slowest_and_fastest_cells": [-6.9, -1.5]}, "400 °C": {"r²SCAN": 3.5, "r²SCAN+rVV10": 3.6, "PBEsol": 3.9, "HSE06": 3.1, "DD-PBE0": 3.5, "r²SCAN's_slowest_and_fastest_cells": [2.0, 5.0]}}, "by_cell": {"cell 1": {"search": "130 pulls and 9 bands met 90 sites and 18 converged saddles, in 7,166 force calls, of which the last 3,957 gained little or nothing.", "barrier_eV": {"r²SCAN": 1.48, "r²SCAN+rVV10": 1.47, "PBEsol": 1.42, "HSE06": 1.5, "DD-PBE0": 1.45, "RPA on r²SCAN's orbitals, at Γ only, with a screening cutoff of 400 eV": 1.44}, "r²SCAN": {"lowest_site": {"film's_bonds_changed": {"broken": {"Na–O": 3}, "made": {"Na–O": 2}}, "neighbours_Å": "O 1.87, O 1.95, O 1.99, O 2.01", "guest's_Bader_charge_e": 0.89, "cell's_moment_μB": 0, "film's_strain_energy_eV": 1.32, "atoms_within_3.6_Å_of_the_guest_xyz": "O -1.03 -1.12 -1.09; O -1.26 0.67 1.34; O 1.31 0.96 -1.15; O 1.29 -1.40 0.63; Na 1.05 -1.74 -1.86; Si 1.26 -1.15 2.19; Na -1.09 -2.50 0.59; Si -1.69 -0.46 -2.34; Si 0.58 1.48 -2.46; Si -1.26 0.00 2.77; O -0.29 -1.37 2.76; O 1.60 0.43 2.62; Na 1.88 2.35 0.88; Na 3.16 -0.22 -0.19; O -0.49 0.40 -3.13; Na -1.47 2.87 0.84; O -2.87 0.64 -1.89; O -0.31 2.81 -2.07"}, "highest_top": {"distance_from_the_lowest_site_Å": 9.7, "film's_bonds_changed_since_then": {"broken": {"Na–O": 3}, "made": {"Na–O": 4}}, "neighbours_Å": "O 1.84, O 2.16, Na 2.73, Na 3.22", "guest's_Bader_charge_e": 0.92, "cell's_moment_μB": 0, "film's_strain_energy_eV": 1.17, "atoms_within_3.6_Å_of_the_guest_xyz": "O -1.38 1.18 -0.28; O 1.15 -0.99 1.54; Na 0.34 1.91 -1.93; Si -2.35 1.04 1.01; O 0.88 -0.33 -2.63; O -2.72 -0.59 1.16; Si 0.26 -2.27 2.08; O -0.11 -3.11 0.76; Na 0.35 -2.47 -2.03; O -1.64 1.58 2.33; Si 2.49 -0.21 2.18; O -1.97 -2.61 -0.78; O 3.21 0.58 0.99; O -1.06 -1.73 2.86; O 0.81 3.39 0.60"}, "hops": [{"top_eV": 1.29, "neighbours_at_the_top_Å": "O 1.79, O 2.00, O 2.38", "next_site_eV": 0.74, "neighbours_there_Å": "O 1.80, O 1.97", "guest_moves_Å": 2.6, "film's_largest_move_Å": 2.7, "lesser_sites_passed": 2}, {"top_eV": 1.04, "neighbours_at_the_top_Å": "O 1.77, O 1.79, Na 3.24, Na 3.52", "next_site_eV": 0.33, "neighbours_there_Å": "O 1.84, O 1.92, O 1.97, O 2.48", "guest_moves_Å": 2.5, "film's_largest_move_Å": 2.7, "lesser_sites_passed": 1}, {"top_eV": 1.3, "neighbours_at_the_top_Å": "O 1.83, O 1.99, O 2.04, O 2.33, Na 2.67", "next_site_eV": 0.4, "neighbours_there_Å": "O 1.83, O 1.92, O 1.99", "guest_moves_Å": 4.4, "film's_largest_move_Å": 1.2, "lesser_sites_passed": 1}, {"top_eV": 1.48, "neighbours_at_the_top_Å": "O 1.84, O 2.16, Na 2.73, Na 3.22", "next_site_eV": 0.76, "neighbours_there_Å": "O 1.88, O 1.95, O 2.01, O 2.11, Na 2.63, Na 3.41", "guest_moves_Å": 3.4, "film's_largest_move_Å": 1.9, "lesser_sites_passed": 1}], "film's_bonds_changed_at_the_end": {"broken": {"Na–O": 5}, "made": {"Na–O": 6}}, "lasting_change_in_the_film_eV": 0.21}}, "cell 2": {"search": "224 pulls and 9 bands met 86 sites and 20 converged saddles, in 7,865 force calls, of which the last 3,822 gained little or nothing.", "barrier_eV": {"r²SCAN": 1.07, "r²SCAN+rVV10": 1.04, "PBEsol": 1.02, "HSE06": 1.14, "DD-PBE0": 1.1}, "r²SCAN": {"lowest_site": {"film's_bonds_changed": {"broken": {"Na–O": 6}, "made": {"Na–O": 6}}, "neighbours_Å": "O 1.85, O 1.92, O 1.94, O 2.15", "guest's_Bader_charge_e": 0.9, "cell's_moment_μB": 0, "film's_strain_energy_eV": 1.77, "atoms_within_3.6_Å_of_the_guest_xyz": "O -0.80 -1.48 -0.77; O 0.96 0.04 1.66; O -0.37 1.89 -0.21; O 1.69 0.57 -1.20; Si 1.13 2.10 -0.72; Na -2.61 -1.33 0.70; Na 1.26 -2.77 -0.62; Si -1.04 -1.83 -2.30; Si 0.85 -0.94 2.88; Na 0.51 2.43 2.00; Na 3.04 0.74 1.05; O 0.28 -2.41 2.45; O 2.20 2.64 0.30; O -0.99 -0.50 -3.37"}, "highest_top": {"distance_from_the_lowest_site_Å": 7.7, "film's_bonds_changed_since_then": {"broken": {"Na–O": 5}, "made": {"Na–O": 6}}, "neighbours_Å": "O 1.90, O 1.97, O 2.04, Na 2.46, Na 2.81", "guest's_Bader_charge_e": 0.91, "cell's_moment_μB": 0, "film's_strain_energy_eV": 1.98, "atoms_within_3.6_Å_of_the_guest_xyz": "O -1.46 -1.09 -0.55; O -0.61 1.86 0.28; O 1.42 -1.45 0.16; Na 2.04 0.76 -1.15; Na -0.13 -2.14 1.81; Si -2.82 -0.68 0.12; O 0.43 0.91 -2.74; Si -2.02 1.92 0.96; O -2.61 0.41 1.36; Na -1.77 0.46 -2.35; O 2.57 1.25 1.13; Si 1.18 -2.77 -0.72; O 0.77 -0.46 3.24; Na 2.69 -0.92 1.99; Na 1.35 3.20 0.63; O 0.94 -2.60 -2.26"}, "hops": [{"top_eV": 0.78, "neighbours_at_the_top_Å": "O 1.81, O 1.86, O 1.94, Na 2.39", "next_site_eV": 0.18, "neighbours_there_Å": "O 1.89, O 1.91, O 1.94, O 2.33, Na 2.62", "guest_moves_Å": 2.3, "film's_largest_move_Å": 2.9, "lesser_sites_passed": 2}, {"top_eV": 0.96, "neighbours_at_the_top_Å": "O 1.78, O 1.84", "next_site_eV": 0.42, "neighbours_there_Å": "O 1.99, O 1.99, O 2.04, O 2.29, Na 2.54, Na 2.74, Na 2.84", "guest_moves_Å": 3.6, "film's_largest_move_Å": 1.1, "lesser_sites_passed": 1}, {"top_eV": 1.07, "neighbours_at_the_top_Å": "O 1.90, O 1.97, O 2.04, Na 2.46, Na 2.81", "next_site_eV": 0.41, "neighbours_there_Å": "O 1.82, O 1.88, O 1.95, Na 3.12", "guest_moves_Å": 4.1, "film's_largest_move_Å": 1.9, "lesser_sites_passed": 1}, {"top_eV": 0.66, "neighbours_at_the_top_Å": "O 1.79, O 1.81, Na 3.06", "next_site_eV": 0.48, "neighbours_there_Å": "O 1.84, O 1.86, O 1.97", "guest_moves_Å": 1.7, "film's_largest_move_Å": 0.8}, {"top_eV": 0.62, "top_is": "a site with next to no barrier beside it", "neighbours_at_the_top_Å": "O 1.84, O 1.93, O 2.00, O 2.03, Na 2.40, Na 2.51, Na 2.66", "next_site_eV": 0.62, "neighbours_there_Å": "O 1.84, O 1.93, O 2.00, O 2.03, Na 2.40, Na 2.51, Na 2.66", "guest_moves_Å": 0.5, "film's_largest_move_Å": 1.2, "lesser_sites_passed": 1}], "film's_bonds_changed_at_the_end": {"broken": {"Na–O": 8}, "made": {"Na–O": 10}}, "lasting_change_in_the_film_eV": -0.04}}}, "run_times": ["further relaxations at one charge, in r²SCAN at the searches' cutoff, in our DFT code, 2 runs (109 atoms): 888 to 1,215 s each on 8 vCPUs (AMD EPYC, AMD EPYC 9755).", "a stretch of the search for hops, in r²SCAN at the searches' cutoff, in our DFT code, 4 runs (109 atoms): 2,244 to 7,722 s each on 16 vCPUs (Intel Xeon, Intel Xeon 6975P-C).", "bands that could complete a lower chain, in r²SCAN at the searches' cutoff, in our DFT code (109 atoms): 69 s on one H100.", "single points in r²SCAN, with the search for lower states, in our DFT code, 8 runs (108 to 109 atoms): 47 to 530 s each on 8 vCPUs (AMD EPYC, Intel Xeon).", "single points in r²SCAN, then r²SCAN+rVV10, then PBEsol, with the search for lower states, in our DFT code, 6 runs (109 atoms): 50 to 182 s each on 8 vCPUs (AMD EPYC, Intel Xeon).", "single points in HSE06, then DD-PBE0, with the search for lower states, in our DFT code, 6 runs (109 atoms): 16 to 23 s each on one H100.", "relaxations of the film with the guest taken out, in r²SCAN at the searches' cutoff, in our DFT code, 2 runs (108 atoms): 324 to 1,135 s each on 4 vCPUs (AMD EPYC, Intel Xeon).", "single point with r²SCAN, then the RPA, in our DFT code, 3 runs (109 atoms): 38 to 40 s each on one H100."]}